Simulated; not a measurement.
{"formula": "Ca5MnO6", "space_group": "C2/m", "property": "surface energy and band edges", "of": {"face": "(5 1 -1)", "termination": "Ca5MnO6, with Ca5MnO6 at 2.37 Å beneath it as cut"}, "method": {"name": "r²SCAN+U (U = 1.7 eV on Mn) on a slab, with HSE06 for the band edges that are marked so", "program": "dft", "known_error": "Magnets with a gap are untested, and on ten faces of other crystals ionisation energies were on average 0.8 eV too low in r²SCAN and 0.4 eV off in HSE06, and up to 1.7 and 1.1 too low. No slab in those tests had a U."}, "notes": ["The slab was started in the crystal's magnetic order, and no other was tried at the face.", "The band edges are the crystal's own, and leave out the face's states in the gap.", "The moments are sizes, for each element's outermost atoms, however deep those lie. Each is within a sphere whose radius is about 0.4 of its atom's shortest bond, so a change in that bond at the face changes the value by that alone.", "The cut breaks 14.9 Ca–O (2.35 to 2.40 Å) and 3.0 Mn–O (2.31 Å) bonds per nm², for the two new faces together.", "With a U, the d or f electrons at a face may have several states, and no other was sought.", "The slab is bare and stoichiometric. A learned potential (PET-OMat) chose its cut and starting positions, from which r²SCAN+U relaxed it, with its middle held. A reconstruction may have been missed.", "The remaining notes are on the crystal's structure and ground state.", "In our tests on oxides of divalent Mn or Ni, the gap in r²SCAN with a U was mostly too narrow, by up to 1.8 eV.", "r²SCAN+U can choose the wrong magnetic order, or give one to a crystal that really has none."], "caution": "Some of these results are doubtful; see the notes after them.", "values": {"surface_energy_J_per_m2": 0.76, "ionisation_energy_eV": 3.59, "electron_affinity_eV": 0.13, "ionisation_energy_hse06_eV": 4.12, "electron_affinity_hse06_eV": -0.32, "gap_at_face_eV": 2.57, "filled_surface_states_above_valence_top_eV": 0.15, "empty_surface_states_below_conduction_bottom_eV": 0.74, "tensile_surface_stress_averaged_over_directions_N_per_m": 2.2, "outer_atoms_move_out_from_slab_middle_A": {"O": -0.05, "Ca": 0.0, "Mn": -0.21}, "moment_within_spheres_of_topmost_atoms_μB": {"Mn": 4.19}, "their_moment_within_spheres_in_the_crystal_μB": {"Mn": 4.35}}, "structure": {"cell": {"a": 17.358, "b": 3.354, "c": 5.802, "beta": 109.39}, "sites": [["Ca", "2a", 0, 0, 0], ["Ca", "4i", 0.1647, 0, 0.8299], ["Ca", "4i", 0.335, 0, 0.6657], ["Mn", "2d", 0, 0.5, 0.5], ["O", "4i", 0.0793, 0, 0.4197], ["O", "4i", 0.2491, 0, 0.2521], ["O", "4i", 0.418, 0, 0.0893]], "relaxed_in": "r²SCAN+U (U = 1.7 eV on Mn)", "starting_structure": "a calculated one from the Materials Project", "slab": {"atoms": 192, "thickness_A": 18.9, "surface_cell": {"a": 10.04, "b": 13.4, "gamma": 90.1}}}, "ground_state": {"method": "r²SCAN+U", "program": "dft", "energy_above_hull_meV_per_atom": 16, "magnetic_order": "antiferromagnetic"}, "notes_on_the_results": {"notes": ["The lowest of the face's empty states lies only 0.87 eV under the vacuum level, and so may reach well outside the face."]}, "run_times": {"this_property": ["The learned potential PET-OMat, first guess at the structure, which DFT may not use (24 atoms): 9 s on 4 vCPUs (Intel Xeon).", "The learned potential PET-OMat, screening and relaxations of candidate slabs, 5 runs: from 11 s (at most 96 atoms) to 5.0 min (at most 96 atoms, 12 faces) on 16 vCPUs (Intel Xeon), summing to 8.6 min.", "r²SCAN+U relaxation in a fixed cell, 6 runs (spin-polarised, cell with vacuum): from 65 s (120 atoms, 3 k-points, 5 steps) to 4.8 min (120 atoms, 6 k-points, 4 steps) on 16 vCPUs, summing to 17 min.", "r²SCAN+U single point, 12 runs (spin-polarised): from 14 s (24 atoms, 33 k-points) to 6.2 min (120 atoms, 6 k-points, cell with vacuum) on 16 vCPUs, summing to 18 min.", "r²SCAN+U single point with band energies, 4 runs (spin-polarised): from 10 s (24 atoms, 24 k-points, bands at 1 k-point) to 9.0 min (192 atoms, 4 k-points, bands at 14 k-points, cell with vacuum) on 16 vCPUs (AMD EPYC), summing to 22 min.", "HSE06 single point with band energies (24 atoms, 24 k-points, bands at 2 k-points, spin-polarised): 43 s on 16 vCPUs (AMD EPYC).", "HSE06 single point, 3 runs (2 k-points, spin-polarised, cell with vacuum): from 95 s (72 atoms) to 4.8 min (120 atoms) on 16 vCPUs (AMD EPYC), summing to 11 min.", "Together these used 21 vCPU-hours.", "These runs were for 3 cuts of its faces together."]}}